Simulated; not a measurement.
{"formula": "LiMo3O4(PO4)3", "space_group": "P-1", "property": "magnetic ordering temperature, exchange couplings and magnons", "method": {"name": "r²SCAN+U (U = 2.7 eV on Mo) fit to collinear orders' energies, with a classical Monte Carlo", "program": "The DFT code and UppASD 6.0.2", "known_error": "On oxides and fluorides with a U it was mostly too low, and came within a quarter of the measured ordering temperature for 7 of 9 in our first test but only 1 of 11 in a second, where it gave 0.1 to 2 times the measured one, and it was far too high for a ferromagnetic iodide."}, "notes": ["These values belong to the calculated collinear order, which may well not be the real one, and another order would have others.", "The couplings are from the energies of collinear orders, with the relaxed crystal held. 26 runs were made, in cells of up to 92 atoms. The k-meshes have 12 to 18 points.", "The model leaves out anisotropy, which can hold a collinear order against a small gain.", "The Curie–Weiss temperature is much rougher than an ordering temperature, and can have the wrong sign where couplings compete.", "A coupling's neighbours are the number of such pairs that an atom of its first site has, on average.", "With the same couplings, quantum spins S would have mean-field and Curie–Weiss temperatures (S + 1)/S times as large as these classical ones.", "With a U the couplings and magnons may still be too strong. Classical spins order too low, which can hide that in the temperature.", "An element's sites are numbered as they come in the structure.", "The remaining notes are on the crystal's structure and ground state.", "The gap in r²SCAN+U may be too narrow, but a U on Mo or W can also open a gap in a crystal that is really a metal.", "r²SCAN+U can choose the wrong magnetic order, or give one to a crystal that really has none.", "A U can give moments to a compound with one d electron that really has none, as it does the metal SrVO₃, and VO₂, whose ions really pair."], "caution": "Some of these results are doubtful; see the notes after them.", "values": {"curie_temperature_K": null, "mean_field_temperature_K": null, "curie_weiss_temperature_K": -16, "model_keeps_the_order": false, "magnon_bandwidth_meV": null, "mean_spins_with_what_they_induce_μB": {"Mo1": 1.0, "Mo2": 1.0}, "chief_couplings": [{"pair": "Mo2–Mo2", "distance_Å": 4.61, "neighbours": 1, "spins": "parallel", "J_meV": 0.79}, {"pair": "Mo2–Mo2", "distance_Å": 4.72, "neighbours": 1, "spins": "parallel", "J_meV": 0.64}, {"pair": "Mo2–Mo2", "distance_Å": 4.86, "neighbours": 1, "spins": "parallel", "J_meV": 0.12}, {"pair": "Mo2–Mo2", "distance_Å": 6.38, "neighbours": 2, "spins": "parallel", "J_meV": -0.55}, {"pair": "Mo1–Mo2", "distance_Å": 4.89, "neighbours": 1, "spins": "opposed", "J_meV": -3.72}, {"pair": "Mo1–Mo2", "distance_Å": 5.11, "neighbours": 1, "spins": "opposed", "J_meV": 0.04}, {"pair": "Mo1–Mo2", "distance_Å": 5.65, "neighbours": 1, "spins": "opposed", "J_meV": 0.04}, {"pair": "Mo1–Mo2", "distance_Å": 6.17, "neighbours": 1, "spins": "opposed", "J_meV": -0.3}, {"pair": "Mo1–Mo1", "distance_Å": 5.25, "neighbours": 1, "spins": "parallel", "J_meV": -1.03}, {"pair": "Mo1–Mo1", "distance_Å": 6.38, "neighbours": 2, "spins": "parallel", "J_meV": 0.01}]}, "structure": {"cell": {"a": 6.382, "b": 7.738, "c": 12.541, "alpha": 79.67, "beta": 77.46, "gamma": 81.34}, "sites": [["Li", "2i", 0.0844, 0.3423, 0.3224], ["Mo", "2i", 0.0923, 0.2597, 0.8376], ["Mo", "2i", 0.2949, 0.7899, 0.4702], ["Mo", "2i", 0.4627, 0.8068, 0.8463], ["P", "2i", 0.0587, 0.1539, 0.1112], ["P", "2i", 0.1901, 0.161, 0.5704], ["P", "2i", 0.446, 0.5131, 0.6871], ["O", "2i", 0.0264, 0.2453, 0.4956], ["O", "2i", 0.0682, 0.9558, 0.1107], ["O", "2i", 0.0968, 0.5671, 0.1721], ["O", "2i", 0.1133, 0.2145, 0.6845], ["O", "2i", 0.1245, 0.2512, 0.9945], ["O", "2i", 0.1661, 0.7676, 0.8328], ["O", "2i", 0.2141, 0.9593, 0.5851], ["O", "2i", 0.2168, 0.1881, 0.1816], ["O", "2i", 0.2676, 0.6005, 0.6245], ["O", "2i", 0.3034, 0.9574, 0.3656], ["O", "2i", 0.3525, 0.3893, 0.7909], ["O", "2i", 0.3628, 0.5845, 0.3843], ["O", "2i", 0.3748, 0.0293, 0.8437], ["O", "2i", 0.4003, 0.2356, 0.512], ["O", "2i", 0.4357, 0.7163, 0.9788], ["O", "2i", 0.449, 0.3457, 0.2727]], "relaxed_in": "r²SCAN+U (U = 2.7 eV on Mo)", "starting_structure": "a measured one from the Crystallography Open Database"}, "ground_state": {"method": "r²SCAN+U", "program": "dft", "energy_above_hull_meV_per_atom": 15, "magnetic_order": "ferrimagnetic"}, "notes_on_the_results": {"notes": ["They are fitted to E = −Σ J e·e over pairs of unit vectors, so a positive J favours parallel spins. There are 16 couplings, out to 7.8 Å, which take in those of longer bonds. Of the couplings, 6 are too small to tell from none, and taken as none. The fit misses the energies by 0.00 meV per spin, where those energies span 4.4 meV per spin. One of the orders lies 0.50 meV per spin below the calculated order.", "All of one atom's couplings add up to: Mo1 +2.93, Mo2 +4.39 meV. In such a sum each counts as positive where it favours this order. In the model, parallel spins lie 3.9 meV per spin above this order, with the structure held.", "Cooled in UppASD, the model ends in a spiral or canted state, 0.72 meV per spin below this order. That gain is 28.3% of the cooled state's energy. In that state the Mo1–Mo1 pairs at 5.25 Å that are parallel in this order have a mean cosine of −1.00, and the Mo2–Mo2 pairs at 6.38 Å that are parallel in this order have a mean cosine of −0.71.", "In a classical Monte Carlo (UppASD) the cooled state orders at 3.0 K, against 20 K in mean field. Since that state isn't the collinear order that was calculated, neither of its temperatures is given as a value. Many other orders have almost the same energy, and the order in which the simulated sample began may only be frozen in, so the Monte Carlo's figure is an upper bound.", "The remaining notes are on the crystal's structure and ground state.", "Its opposed Mo moments are equal, as in an antiferromagnet, and it counts as ferrimagnetic only because no symmetry relates their sites."]}, "run_times": {"this_property": ["r²SCAN+U single point, 26 runs (spin-polarised): from 18 s (46 atoms, 18 k-points) to 67 s (92 atoms, 12 k-points) on 16 vCPUs (AMD EPYC), summing to 17 min.", "UppASD, classical Heisenberg Monte Carlo temperature scan with the model's ground state (4 spins and 16 couplings per cell, supercells of some thousands of spins): 73 s on 16 vCPUs (AMD EPYC).", "Together these used 4.8 vCPU-hours."]}}